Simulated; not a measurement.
{"formula": "BiHfIrO6", "space_group": "P-31c", "property": "magnetic ground state among collinear orders", "method": {"name": "r²SCAN", "program": "The DFT code, and the DFT code for spin–orbit coupling, in r²SCAN's locally collinear form", "known_error": "On oxides and halides that come out as metals without a U in our tests, it told rightly whether a magnet has a net moment or is an antiferromagnet in 25 of 44, and gave moments to 32 of 38 that have no magnetic order. Its competing phases and elements may have used any of our builds. Put on one zero, their energies agreed within 0.13 meV per atom in nine of ten, but about one magnetic run in fifty ended in another state."}, "notes": ["The moments are spins alone, and a site's is that within a sphere whose radius is about 0.4 of its atom's shortest bond. That holds only a third to three quarters of a 4d or 5d ion's spin.", "The values with spin–orbit coupling rest on a further run, with no atom moved and the spins started along c. All the others leave it out.", "Without a U, r²SCAN can turn an insulating oxide or halide with moments into a metal.", "The magnetic orders were compared without spin–orbit coupling, which is strong on Ir, and can change which is lowest.", "r²SCAN can give a metal moments that are too large, or that the real one lacks, and can choose the wrong order."], "caution": "Some of these results are doubtful; see the notes after them.", "values": {"magnetic_order": "ferromagnetic", "kind_of_order_is_decided_in_this_method": true, "net_moment_μB_per_formula_unit": 2.0, "magnetisation_T": 0.19, "site_moments_μB": {"Ir": 0.8, "O": 0.14}, "spin_polarisation_at_fermi_level_percent": -99, "whole_band_gap_of_the_insulating_spin_eV": 2.62, "with_spin_orbit": {"sizes_of_spin_moments_μB": {"Ir": 0.68}, "net_spin_moment_μB_per_formula_unit": 1.68}, "without_it_on_the_same_k_points": {"sizes_of_spin_moments_μB": {"Ir": 0.81}, "net_spin_moment_μB_per_formula_unit": 2.0}, "list_of_orders": [{"order": "parallel spins", "energy_meV_per_magnetic_atom": 0}, {"order": "spins opposed in none of the Ir–Ir pairs at 5.31 Å and half at 5.83 Å", "energy_meV_per_magnetic_atom": 18.3}, {"order": "spins opposed in 2/3 of the Ir–Ir pairs at 5.31 Å and 2/3 at 5.83 Å", "energy_meV_per_magnetic_atom": 25}, {"order": "spins opposed in none of the Ir–Ir pairs at 5.31 Å and all at 5.83 Å", "energy_meV_per_magnetic_atom": 33}]}, "structure": {"cell": {"a": 5.308, "c": 9.919}, "sites": [["Bi", "2b", 0, 0, 0], ["Hf", "2c", "1/3", "2/3", 0.25], ["Ir", "2d", "2/3", "1/3", 0.25], ["O", "12i", 0.0154, 0.3686, 0.639]], "relaxed_in": "r²SCAN", "starting_structure": "a calculated one from the Alexandria database"}, "ground_state": {"method": "r²SCAN", "program": "The DFT code, and the DFT code for spin–orbit coupling, in r²SCAN's locally collinear form", "energy_above_hull_meV_per_atom": 107}, "notes_on_the_results": {"notes": ["By their coarse meshes of k-points, the list's energies can be several meV off.", "The polarisation is averaged over about 0.1 eV, and is negative since it favours the minority spin.", "This is the lowest state found from 14 collinear starts. The list's distances and energies, per Ir, are from rougher runs with fewer k-points, on the structure relaxed from parallel spins. With the full k-points, and relaxed only where that promised a gain, the best other state lies 18.9 meV per Ir higher. The list leaves out further states, from +46 up.", "The Ir ions lie on a symmetry axis and, by a rough count from the net moment, may have their d level partly filled. Uniform strains that split it led to no clearly lower state, but no run started from a Jahn–Teller distortion that alternates from ion to ion. So r²SCAN could have missed a gap that needs such a distortion, or an order of the orbitals or charges.", "It is a half-metal, with its gap in the majority spin.", "Spin–orbit coupling takes the ground state's density of states at the Fermi level from 0.27 to 0.21 per eV per atom.", "The run with the coupling was started afresh, and also from larger moments. The starts ended within 0.1 meV per atom of each other, and the first is given.", "With spin–orbit coupling, Ir's spin density can point many ways within each atom, and r²SCAN has no unique form for that. The run with it takes the locally collinear form, which follows the spin's direction at each point. The gap and Ir's spin can depend strongly on that choice, and on the code. The projected form, which is the DFT code's default and takes only the spin along one axis, tends to give narrower gaps, and the multicollinear form wider ones. None is known to be the most accurate.", "The integral of the spin density's size, whatever its direction, is 1.77 μB per formula unit with the coupling and 2.10 without it."]}}